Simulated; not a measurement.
{"film": "amorphous La₂Hf₂O₇", "guest": "Mg", "charge": "+2", "method": "Plane-wave PAW DFT in our DFT code, at Γ, in fixed periodic cells with one added atom of the guest. Many starts were proposed by a learned potential, and r²SCAN found every structure here, with a cutoff of 330 eV, coarse grids and a held total spin. Energies are single points at those structures, with a free spin and the program's search for lower electronic states, in r²SCAN, r²SCAN+rVV10 and PBEsol at 570 eV, and in HSE06 and DD-PBE0 at 510 eV. (The cutoffs are smooth, and the program's warnings quote their upper ends, 10% higher.) Another method may prefer another site, spin or path than r²SCAN's. DD-PBE0 is PBE0 with 1/ε∞ of exact exchange, here 0.24. A full shell with a wide gap was tested for a magnetic state only in r²SCAN. There is no spin–orbit coupling, and no thermal or zero-point term. A cell's highest filled and lowest empty Kohn–Sham levels are given where they lie at the guest, shifted for its images, which can put them outside the gap.", "cells": "The film is modelled by 6 periodic cells, with no surface, which were chosen from 8 for a low energy and a wide gap. First the learned potential PET-MAD-S 1.6 quenched them from the melt at a median rate of about 80 K/ps, with springs to keep hot anions from pairing. r²SCAN, in an earlier build of our DFT code, then aged each by keeping whichever of over 100 local disturbances lowered it, and r²SCAN+rVV10 relaxed it to zero stress. This record uses 2 of them.", "check_against_measurements": "This film and charge haven't been checked. In the method's main check, which it missed, singly charged ions' barriers in SiO₂ and As₂Se₃ were about a quarter too low. Six looser comparisons were from 56% too low to 31% too high, and four disputed or doubtful measurements were missed by factors of 2 to 9.", "known_errors": "Cells' barriers scatter by a median 21% of their mean. A missed chain leaves a barrier too high, and a missed site too low. Searched twice as hard from another seed, 11 barriers under 2.8 eV moved by a mean of 7% (37% at worst). Higher ones are usually too high: 11 moved by a mean of 12% (39% at worst), mostly downwards. The RPA, at r²SCAN's structures, differed from 113 full shells' barriers by a mean of 4%, and VASP's r²SCAN from 14 barriers by 1%. In cells four times as large, 9 barriers at charge +1 moved by a mean of 1.4%, and 3 other saddles weren't found again. Real films have rarer and deeper traps, and other defects, than a few small cells do.", "film_alone": {"atoms_in_a_cell": {"Hf": 20, "La": 20, "O": 70}, "density_g_per_cm3": 7.73, "r²SCAN_permittivity_at_Γ_as_a_median_of_three_cells": {"static": 21.91, "optical": 4.13}, "gap_at_Γ_eV": {"r²SCAN": 4.1, "r²SCAN+rVV10": 4.03, "PBEsol": 3.6, "HSE06": 5.19, "DD-PBE0": 5.84}}, "definitions": "A cell's barrier is the highest top on the lowest chain of hops found that takes the guest from its lowest site to a site at least 10 Å away, and counts from the lowest site. The search, in r²SCAN, pulled the guest from the low sites in many directions, ran elastic bands between some of them, converged the saddles that mattered, and relaxed to both sides of each. The other methods were run only at the first site and r²SCAN's one or two highest tops, so they can miss their own highest. It's that atom's own barrier, with no field and no other defect. The charge is the whole cell's, and the barrier has no correction for its images. The film's strain energy is that of its atoms as they stand, with the guest taken away, over the untouched film. Its lasting change compares the last site with the first, each emptied and relaxed. Two of the film's atoms count as bonded up to 0.33 Å over their covalent radii's sum, unless both are Si, Ge, B or P and they share two or more N, O or C neighbours. A bond is listed as broken or made only if their distance also changes by over 0.5 Å, and a metal's contacts with metals, Si or Ge aren't listed.", "this_charge's_mean_energy_over_the_stablest_at_mid-gap_eV": {"r²SCAN": 0.0, "HSE06": 0.0}, "mean_barrier_eV": {"r²SCAN": 2.46, "r²SCAN+rVV10": 2.46, "PBEsol": 2.35, "HSE06": 2.51, "DD-PBE0": 2.51}, "methods_spread_percent_of_r²SCAN's": 7, "methods_agree_on_the_cells'_order": true, "rates": {"about": "log₁₀ of the rate a second of such a move, from each method's mean barrier, with an assumed prefactor of 10¹³ a second, no field, and the film and the charge unchanged. An error of 0.2 eV is 1.5 powers of ten at 400 °C.", "100 °C": {"r²SCAN": -20.2, "r²SCAN+rVV10": -20.2, "PBEsol": -18.7, "HSE06": -20.9, "DD-PBE0": -20.9, "r²SCAN's_slowest_and_fastest_cells": [-27.0, -13.3]}, "400 °C": {"r²SCAN": -5.4, "r²SCAN+rVV10": -5.4, "PBEsol": -4.6, "HSE06": -5.8, "DD-PBE0": -5.8, "r²SCAN's_slowest_and_fastest_cells": [-9.2, -1.6]}}, "by_cell": {"cell 1": {"search": "4 paths that a learned potential proposed, 333 pulls and 11 bands met 111 sites and 36 converged saddles, in 12,865 force calls, of which the last 3,788 gained little or nothing.", "barrier_eV": {"r²SCAN": 1.95, "r²SCAN+rVV10": 1.94, "PBEsol": 1.96, "HSE06": 2.07, "DD-PBE0": 2.06}, "r²SCAN": {"lowest_site": {"film's_bonds_changed": {"broken": {"Hf–O": 1, "La–O": 3}, "made": {"La–O": 3}}, "neighbours_Å": "O 1.98, O 2.00, O 2.01, O 2.09, O 2.14", "guest's_Bader_charge_e": 1.74, "cell's_moment_μB": 0, "film's_strain_energy_eV": 3.87, "atoms_within_3.6_Å_of_the_guest_xyz": "O 0.61 1.49 -1.15; O 1.05 -1.68 0.26; O -1.68 0.83 0.73; O -1.31 -0.61 -1.51; O 1.22 0.44 1.71; Hf -2.87 -0.73 -0.24; Hf 2.67 -0.86 1.18; La 0.85 2.68 1.21; O 3.06 -0.23 -0.74; O -1.96 -2.44 0.51; La 0.11 -2.90 -1.34; Hf 2.53 1.48 -1.74; La -0.79 1.04 -3.25"}, "highest_top": {"distance_from_the_lowest_site_Å": 7.3, "film's_bonds_changed_since_then": {"broken": {"Hf–O": 2, "La–O": 7}, "made": {"Hf–O": 1, "La–O": 5}}, "neighbours_Å": "O 1.90, O 1.94, O 1.97, O 2.66", "guest's_Bader_charge_e": 1.73, "cell's_moment_μB": 0, "film's_strain_energy_eV": 4.28, "atoms_within_3.6_Å_of_the_guest_xyz": "O 0.32 -0.74 1.72; O 1.16 0.60 -1.43; O -1.62 -0.93 -0.63; O -1.60 1.21 1.75; O -0.02 2.74 0.06; La -0.71 1.84 -2.18; La -2.09 -1.29 1.71; O 1.51 -2.73 -0.24; La 3.15 0.04 -0.33; O 2.49 1.68 1.56; La 1.04 1.00 3.16"}, "hops": [{"top_eV": 1.66, "neighbours_at_the_top_Å": "O 1.93, O 1.94, O 2.09", "next_site_eV": 0.26, "neighbours_there_Å": "O 1.89, O 1.94, O 1.95, O 1.97", "guest_moves_Å": 4.7, "film's_largest_move_Å": 2.5, "lesser_sites_passed": 8}, {"top_eV": 1.14, "neighbours_at_the_top_Å": "O 1.83, O 1.85, O 1.90", "next_site_eV": 0.48, "neighbours_there_Å": "O 1.94, O 2.00, O 2.01, O 2.04, O 2.27", "guest_moves_Å": 2.0, "film's_largest_move_Å": 0.9}, {"top_eV": 1.95, "neighbours_at_the_top_Å": "O 1.90, O 1.94, O 1.97, O 2.66", "next_site_eV": 0.86, "neighbours_there_Å": "O 1.95, O 1.96, O 1.96, O 1.97", "guest_moves_Å": 2.5, "film's_largest_move_Å": 1.0, "lesser_sites_passed": 1}, {"top_eV": 1.68, "top_is": "the highest point of a pull or a band, as no saddle converged", "neighbours_at_the_top_Å": "O 1.88, O 1.91, O 1.92, La 3.39", "next_site_eV": 0.94, "neighbours_there_Å": "O 1.97, O 1.99, O 2.06, O 2.10", "guest_moves_Å": 0.4, "film's_largest_move_Å": 1.0}, {"top_eV": 1.72, "neighbours_at_the_top_Å": "O 1.91, O 1.96, O 2.01, O 2.58", "next_site_eV": 1.21, "neighbours_there_Å": "O 1.96, O 1.97, O 2.06, O 2.12, O 2.24", "guest_moves_Å": 2.1, "film's_largest_move_Å": 0.9}], "film's_bonds_changed_at_the_end": {"broken": {"Hf–O": 1, "La–O": 6}, "made": {"Hf–O": 1, "La–O": 2}}, "lasting_change_in_the_film_eV": -0.49}}, "cell 2": {"search": "5 paths that a learned potential proposed, 227 pulls and 12 bands met 156 sites and 32 converged saddles, in 11,372 force calls, of which the last 5,825 gained little or nothing.", "barrier_eV": {"r²SCAN": 2.96, "r²SCAN+rVV10": 2.98, "PBEsol": 2.74, "HSE06": 2.95, "DD-PBE0": 2.96}, "r²SCAN": {"lowest_site": {"film's_bonds_changed": {"broken": {"Hf–O": 1, "La–O": 8}, "made": {"Hf–O": 3, "La–O": 7}}, "neighbours_Å": "O 2.01, O 2.06, O 2.14, O 2.15, O 2.16", "guest's_Bader_charge_e": 1.75, "cell's_moment_μB": 0, "film's_strain_energy_eV": 3.44, "atoms_within_3.6_Å_of_the_guest_xyz": "O -1.70 -0.25 -1.05; O 1.11 -1.51 -0.85; O 1.13 1.71 -0.62; O -0.56 1.23 1.67; O -0.24 -1.60 1.43; La -2.84 0.55 1.06; Hf 0.62 -3.04 0.35; La 2.39 0.04 -2.07; O -2.16 2.32 -0.74; La 0.62 -0.11 3.22; O 0.50 0.81 -3.40"}, "highest_top": {"distance_from_the_lowest_site_Å": 6.5, "film's_bonds_changed_since_then": {"broken": {"Hf–O": 1, "La–O": 5}, "made": {"La–O": 6}}, "neighbours_Å": "O 1.86, O 1.87, O 1.93, O 2.64, La 2.87", "guest's_Bader_charge_e": 1.72, "cell's_moment_μB": 0, "film's_strain_energy_eV": 3.62, "atoms_within_3.6_Å_of_the_guest_xyz": "O -0.10 -1.73 0.70; O -1.82 0.25 -0.33; O 1.88 0.29 0.30; O -0.26 -0.69 -2.54; Hf -2.28 -1.43 0.66; La 0.58 2.57 -1.15; Hf 1.78 -1.57 1.63; O 0.78 0.14 2.78; O 0.50 2.61 1.27; La 2.21 -1.13 -2.00; O 2.19 1.27 -2.15; Hf 2.20 1.55 2.06; O -1.85 -2.87 -0.81; O 2.45 -2.53 -0.09; O -2.72 0.29 2.24"}, "hops": [{"top_eV": 1.86, "neighbours_at_the_top_Å": "O 1.95, O 1.95, O 2.11, O 2.30, O 2.39, O 2.54", "next_site_eV": 1.23, "neighbours_there_Å": "O 1.89, O 1.94, O 1.97, O 2.06", "guest_moves_Å": 3.4, "film's_largest_move_Å": 0.8, "lesser_sites_passed": 2}, {"top_eV": 1.56, "neighbours_at_the_top_Å": "O 1.89, O 1.91, O 1.94", "next_site_eV": 0.75, "neighbours_there_Å": "O 1.97, O 2.01, O 2.01, O 2.04, O 2.49, La 3.02", "guest_moves_Å": 1.4, "film's_largest_move_Å": 1.6, "lesser_sites_passed": 2}, {"top_eV": 1.87, "neighbours_at_the_top_Å": "O 1.92, O 1.96, O 2.07, O 2.17, O 2.44, O 2.64, La 2.94", "next_site_eV": 1.45, "neighbours_there_Å": "O 2.03, O 2.04, O 2.05, O 2.08, O 2.16, La 2.99", "guest_moves_Å": 1.9, "film's_largest_move_Å": 1.7, "lesser_sites_passed": 1}, {"top_eV": 2.96, "neighbours_at_the_top_Å": "O 1.86, O 1.87, O 1.93, O 2.64, La 2.87", "next_site_eV": 1.41, "neighbours_there_Å": "O 1.88, O 1.93, O 1.96, O 2.01", "guest_moves_Å": 3.3, "film's_largest_move_Å": 1.3, "lesser_sites_passed": 2}, {"top_eV": 2.75, "neighbours_at_the_top_Å": "O 1.95, O 2.03, O 2.05, O 2.14, O 2.53", "next_site_eV": 2.37, "neighbours_there_Å": "O 1.97, O 2.01, O 2.03, O 2.12", "guest_moves_Å": 3.9, "film's_largest_move_Å": 1.7, "lesser_sites_passed": 2}], "film's_bonds_changed_at_the_end": {"broken": {"Hf–O": 3, "La–O": 5}, "made": {"Hf–O": 1, "La–O": 6}}, "lasting_change_in_the_film_eV": 0.19}}}, "run_times": ["further relaxations at one charge, in r²SCAN at the searches' cutoff, in our DFT code, 2 runs (111 atoms): 91 to 112 s each on one H100.", "a stretch of the search for hops, in r²SCAN at the searches' cutoff, in our DFT code, 4 runs (111 atoms): 438 to 1,272 s each on one H100.", "searches for saddles and their ends with a learned potential, and not DFT, 4 runs (111 atoms): 274 to 558 s each on one shared H100.", "saddles from proposed paths, in r²SCAN at the searches' cutoff, in our DFT code, 2 runs (111 atoms): 70 to 137 s each on one H100.", "bands that could complete a lower chain, in r²SCAN at the searches' cutoff, in our DFT code, 2 runs (111 atoms): 25 to 41 s each on one H100.", "single points in r²SCAN, with the search for lower states, in our DFT code, 8 runs (110 to 111 atoms): 380 to 920 s each on 8 vCPUs (AMD EPYC 9755).", "single points in r²SCAN, then r²SCAN+rVV10, then PBEsol, with the search for lower states, in our DFT code, 4 runs (111 atoms): 249 to 640 s each on 8 vCPUs (AMD EPYC 9755).", "single points in HSE06, then DD-PBE0, with the search for lower states, in our DFT code, 4 runs (111 atoms): 20 to 26 s each on one H100.", "relaxations of the film with the guest taken out, in r²SCAN at the searches' cutoff, in our DFT code, 2 runs (110 atoms): 667 to 778 s each on 4 vCPUs (AMD EPYC 9755)."]}